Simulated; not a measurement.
{"formula": "Ag6NiF8", "space_group": "R-3", "property": "magnetic ordering temperature, exchange couplings and magnons", "method": {"name": "r²SCAN+U (U = 2.4 eV on Ni) fit to collinear orders' energies, with a classical Monte Carlo", "program": "The DFT code and UppASD 6.0.2", "known_error": "On oxides and fluorides with a U it was mostly too low, and came within a quarter of the measured ordering temperature for 7 of 9 in our first test but only 1 of 11 in a second, where it gave 0.1 to 2 times the measured one, and it was far too high for a ferromagnetic iodide."}, "notes": ["These values belong to the calculated collinear order, which may well not be the real one, and another order would have others.", "The couplings are from the energies of collinear orders, with the relaxed crystal held. 6 runs were made, in cells of up to 30 atoms. The k-meshes have 48 to 64 points.", "The model leaves out anisotropy, which can hold a collinear order against a small gain.", "The Curie–Weiss temperature is much rougher than an ordering temperature, and can have the wrong sign where couplings compete.", "A coupling's neighbours are the number of such pairs that an atom of its first site has, on average.", "With the same couplings, quantum spins S would have mean-field and Curie–Weiss temperatures (S + 1)/S times as large as these classical ones.", "With a U the couplings and magnons may still be too strong. Classical spins order too low, which can hide that in the temperature.", "The remaining notes are on the crystal's structure and ground state.", "In our tests on five chlorides and bromides, the gap in r²SCAN with a U was up to 1.5 eV too narrow. We have tested no fluoride, whose gap may be several eV too narrow.", "r²SCAN+U can choose the wrong magnetic order, or give one to a crystal that really has none."], "caution": "Some of these results are doubtful; see the notes after them.", "structure": {"cell": {"a": 7.078, "c": 14.103}, "sites": [["Ag", "18f", 0.0057, 0.4199, 0.0926], ["Ni", "3a", 0, 0, 0], ["F", "6c", 0, 0, 0.3473], ["F", "18f", 0.0272, 0.2435, 0.918]], "relaxed_in": "r²SCAN+U (U = 2.4 eV on Ni)", "starting_structure": "a calculated one from the Alexandria database"}, "values": {"curie_temperature_K": null, "mean_field_temperature_K": null, "curie_weiss_temperature_K": -0.38, "model_keeps_the_order": false, "magnon_bandwidth_meV": null, "mean_spins_with_what_they_induce_μB": {"Ni": 2.0}, "chief_couplings": [{"pair": "Ni–Ni", "distance_Å": 6.23, "neighbours": 6, "J_meV": -0.02}]}, "ground_state": {"method": "r²SCAN+U", "program": "dft", "energy_above_hull_meV_per_atom": 16, "magnetic_order": "ferromagnetic", "kind_of_order_is_decided_in_this_method": false}, "notes_on_the_results": {"notes": ["They are fitted to E = −Σ J e·e over pairs of unit vectors, so a positive J favours parallel spins. There are 2 couplings, out to 7.1 Å, which take in those of longer bonds. Of the couplings, 1 is too small to tell from none, and taken as none. The fit misses the energies by 0.00 meV per spin, where those energies span 0.10 meV per spin. One of the orders lies 0.10 meV per spin below the calculated order.", "All of one atom's couplings add up to: Ni −0.10 meV.", "Cooled in UppASD, the model ends in another collinear order, 0.10 meV per spin below this order. In that state the Ni–Ni pairs at 6.23 Å that are parallel in this order have a mean cosine of −1.00.", "In a classical Monte Carlo (UppASD) the cooled state orders at 0.27 K, against 0.38 K in mean field. Since that state isn't the collinear order that was calculated, neither of its temperatures is given as a value.", "The remaining notes are on the crystal's structure and ground state.", "The magnetic order is undecided, since the lowest states are too close to rank with confidence."]}, "run_times": {"this_property": ["r²SCAN+U single point, 6 runs (30 atoms, spin-polarised): from 12 s (49 k-points) to 30 s (64 k-points) on 16 vCPUs (AMD EPYC), summing to 2.2 min.", "UppASD, classical Heisenberg Monte Carlo temperature scan with the model's ground state (1 spin and 3 couplings per cell, supercells of some thousands of spins): 21 s on 16 vCPUs (AMD EPYC).", "Together these used 41 vCPU-minutes."]}}